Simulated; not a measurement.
{"material": "amorphous SiO₂/largely crystalline HfO₂ with an oxide layer of 50% Sn and 50% Zr", "family": "dipole layers between amorphous silica and largely crystalline hafnia", "design": {"dopant": "Zr", "codopant": "Sn", "share": 50}, "added_cations_1e14_per_cm2": {"Sn": 3.63, "Zr": 3.63}, "method": "Learned potentials made this structure. NEP89 quenched the two films, and PET-MAD relaxed them, and then, with every mass set to 25 u, melted the middle of the stack at 5000 K, held it at 3200 K for 4.5 ps, cooled it to 1400 K in 9 ps and then to 100 K, and relaxed it. r²SCAN at 500 eV (PAW, Γ point, dipole correction) then relaxed it for up to 12 steps, towards 0.12 eV/Å. Atoms tagged 0 stayed where the potentials put them, and those tagged 2 moved as one body. The undoped stacks' and crystalline oxides' values were calculated beforehand in the DFT code, with the same PAW files. A threshold shift is the vacuum step of a blank, which is the same stack with a layer of HfO₂, less this stack's.", "check_against_measurements": "This method missed its check: for six elements, differences between mean shifts were 0.32 V off, where 0.25 was allowed and predicting no change gives 0.44. That supports a large change's direction, and not its size. The other quantities are unchecked. No measured shift was compared for Sn. No measured shift was compared for Zr.", "limits": "There is no silicon channel, gate metal or fixed charge, and the layer was put at the interface by hand. The potentials have no explicit long-range electrostatics. PET-MAD's energies favour large dipoles more than r²SCAN's do, so it probably exaggerates differences between layers. The slab's free faces can set its gap. The melt's height is fixed by an assumed volume for each oxide, which the added thickness mostly repeats.", "note": "This is one small glass. Its step scatters from glass to glass by 0.6 to 1.2 V, depending on the layer, so only the mean of many is a prediction. A state's shares are as the DFT code divides it among the atoms, and another division would give other shares.", "zero_of_the_shifts": "The blank only adds HfO₂ to HfO₂, which should shift nothing, yet its vacuum step lies 0.26 ± 0.05 V from that of the stack with no layer, for an unknown cause. So the zero of these shifts is unsure by about that much, and those from the blank were mostly more negative than the measured ones. This layer's mean shift is negative from the blank and positive from the stack with no layer, so the calculation doesn't show which way it moves a threshold.", "threshold_shift_of_all_cells_V": {"mean": -0.092, "standard_error": 0.066, "cells": 121, "mean_from_the_stack_with_no_layer": 0.193}, "r2SCAN": {"vacuum_step_hafnia_less_silica_eV": -2.004, "slab_gap_eV": 3.392, "highest_filled_state_shares": {"O": 0.96, "Si": 0.0, "Hf": 0.02, "Sn": 0.01, "Zr": 0.01}, "lowest_empty_state_shares": {"O": 0.56, "Si": 0.01, "Hf": 0.06, "Sn": 0.33, "Zr": 0.04}, "threshold_shift_V": 0.146, "largest_force_left_eV_per_angstrom": 0.109, "dopants": {"Sn": {"effective_coordination_number": 5.12, "oxygen_bond_angstrom": 2.024, "share_of_its_oxygens_on_Si": 0.22, "share_of_its_oxygens_on_Hf": 0.56}, "Zr": {"effective_coordination_number": 5.94, "oxygen_bond_angstrom": 2.115, "share_of_its_oxygens_on_Si": 0.14, "share_of_its_oxygens_on_Hf": 0.71}}, "Si_O_Si_bridges": 44, "oxygens_on_one_Si": 8, "O_O_bonds": 0}, "structure_from_the_learned_potentials": {"cell_angstrom": [10.5, 10.5, 29.0], "elements": "O O Si O Si O O O O O Si Si O O O O O O O Si O O Si O O O O O Si O O O O Si O Si O Si O O Si O O O Si O O O Si O Si Si Si Si Si O O O O O O O O O Si Si Si Si O Si O Si Hf O O O Hf Hf O O O O O O Hf Hf O O O O O O O O O O O O O O O Hf Hf O O Hf Hf O O Hf Hf O O O Hf O O Hf Hf Hf O Hf O O O O O Hf O O Hf Hf O Hf O O O O Hf Hf O O Hf Hf O O O O Sn Sn Zr O Zr O O O O O Zr Sn O O O O O Zr O Sn", "tags": "000100110111100000111011001101010000010101100100101111111100111110000000112212212121222121111221222222112111122221221122112121122211211112121112111111111111111111111111", "positions_angstrom": [[3.497, 2.172, 6.122], [4.709, 10.22, 8.449], [0.591, 2.062, 8.484], [7.491, 2.584, 9.288], [2.102, 1.363, 6.133], [1.678, 7.81, 5.025], [0.813, 2.212, 10.07], [3.015, 3.456, 11.155], [9.574, 1.588, 8.141], [8.679, 0.399, 10.312], [6.968, 4.077, 9.658], [9.363, 5.551, 11.383], [5.607, 3.929, 10.533], [1.025, 2.388, 5.467], [9.637, 4.157, 6.216], [4.038, 8.484, 5.677], [7.383, 0.137, 8.092], [5.687, 0.768, 6.282], [5.229, 8.063, 10.266], [5.581, 6.16, 13.119], [10.169, 6.194, 10.131], [10.448, 8.305, 8.758], [4.538, 1.013, 9.455], [8.115, 4.765, 10.611], [1.365, 6.654, 7.405], [8.922, 6.267, 7.836], [7.903, 7.613, 9.727], [2.425, 7.925, 9.666], [2.509, 8.99, 5.783], [6.512, 6.51, 11.826], [2.26, 10.498, 5.257], [3.074, 1.074, 10.105], [4.19, 7.248, 8.053], [8.236, 1.189, 8.96], [9.948, 6.637, 5.49], [6.011, 10.142, 7.424], [7.526, 5.428, 5.796], [3.934, 7.286, 9.627], [5.747, 3.474, 6.197], [1.656, 1.494, 12.407], [4.978, 2.168, 6.737], [9.061, 6.877, 12.335], [10.248, 4.582, 12.308], [4.911, 2.234, 8.38], [9.001, 5.64, 6.344], [7.241, 9.065, 11.701], [5.216, 6.1, 6.157], [1.629, 1.094, 7.681], [5.012, 8.919, 14.239], [0.963, 3.523, 7.844], [5.78, 0.926, 12.413], [9.344, 7.14, 9.104], [4.225, 4.532, 11.136], [2.15, 2.086, 10.991], [6.735, 7.784, 10.853], [3.803, 5.805, 10.236], [6.384, 5.611, 14.378], [1.266, 5.002, 20.281], [6.573, 4.87, 8.25], [2.074, 9.091, 7.335], [5.263, 2.225, 13.249], [5.482, 0.936, 10.806], [7.408, 0.914, 12.558], [4.49, 5.056, 12.648], [8.283, 10.307, 11.752], [6.244, 4.941, 6.643], [4.938, 7.596, 6.685], [1.471, 7.997, 8.331], [6.199, 8.6, 6.957], [1.042, 6.544, 5.806], [1.518, 5.007, 5.522], [0.704, 3.779, 6.242], [1.951, 9.555, 16.25], [7.976, 6.504, 17.553], [6.324, 6.526, 22.16], [9.824, 4.003, 21.97], [6.499, 6.413, 19.052], [8.074, 5.411, 22.452], [8.07, 9.29, 23.906], [5.213, 7.95, 19.149], [6.324, 4.002, 21.968], [7.886, 5.234, 20.307], [2.824, 6.525, 22.162], [4.807, 7.552, 13.436], [4.574, 5.412, 22.452], [1.072, 0.163, 22.438], [8.077, 6.851, 23.972], [4.518, 10.393, 20.3], [9.823, 1.282, 22.152], [3.499, 9.615, 17.694], [7.667, 7.912, 19.909], [0.817, 0.025, 20.292], [7.142, 3.342, 15.796], [4.571, 9.291, 23.91], [4.574, 6.85, 23.975], [1.891, 2.334, 18.829], [6.321, 9.254, 21.957], [4.572, 4.037, 23.921], [9.824, 6.528, 22.15], [4.572, 1.595, 23.967], [9.824, 9.257, 21.955], [6.325, 8.0, 23.543], [2.645, 9.798, 19.565], [6.496, 9.703, 17.791], [2.824, 9.252, 21.956], [10.438, 1.398, 18.677], [9.786, 4.789, 19.684], [0.018, 5.314, 17.854], [0.11, 2.535, 16.964], [1.073, 5.411, 22.451], [9.824, 7.999, 23.537], [1.074, 4.037, 23.923], [1.073, 1.594, 23.969], [8.701, 0.945, 17.655], [2.824, 8.0, 23.543], [2.823, 1.278, 22.151], [9.532, 0.256, 15.304], [5.057, 8.49, 17.074], [9.824, 2.744, 23.55], [6.323, 2.744, 23.549], [3.789, 8.996, 15.333], [2.146, 2.907, 16.63], [8.072, 4.037, 23.925], [1.138, 10.324, 17.902], [2.822, 4.001, 21.967], [9.295, 8.766, 17.718], [10.384, 7.06, 19.606], [4.572, 0.162, 22.436], [1.069, 6.85, 23.972], [6.323, 1.278, 22.154], [6.225, 3.569, 19.926], [1.667, 6.412, 18.601], [8.073, 1.595, 23.971], [2.984, 3.689, 19.782], [6.228, 8.813, 15.343], [9.011, 5.129, 15.584], [2.457, 7.905, 19.579], [1.072, 9.29, 23.909], [10.488, 4.597, 14.28], [8.073, 0.165, 22.437], [8.109, 10.457, 20.283], [4.624, 2.546, 19.761], [6.324, 9.553, 19.839], [2.823, 2.744, 23.546], [7.035, 0.88, 15.486], [0.373, 6.587, 14.608], [5.5, 6.513, 17.074], [1.874, 1.038, 15.491], [5.612, 2.193, 15.189], [8.826, 2.094, 15.959], [9.829, 6.888, 16.588], [5.098, 10.173, 13.231], [0.541, 0.822, 13.935], [4.928, 5.144, 20.192], [8.827, 8.138, 15.2], [2.795, 4.733, 18.087], [6.572, 4.39, 18.197], [9.859, 2.586, 14.278], [9.493, 8.778, 19.768], [7.002, 5.303, 16.225], [4.11, 2.582, 16.304], [1.023, 9.305, 14.337], [1.664, 4.063, 15.17], [1.304, 7.622, 16.969], [9.406, 2.913, 19.495], [8.068, 9.721, 16.33], [9.634, 9.902, 12.593], [10.018, 8.1, 13.589]]}, "structure_after_r2SCAN": {"cell_angstrom": [10.5, 10.5, 29.0], "elements": "O O Si O Si O O O O O Si Si O O O O O O O Si O O Si O O O O O Si O O O O Si O Si O Si O O Si O O O Si O O O Si O Si Si Si Si Si O O O O O O O O O Si Si Si Si O Si O Si Hf O O O Hf Hf O O O O O O Hf Hf O O O O O O O O O O O O O O O Hf Hf O O Hf Hf O O Hf Hf O O O Hf O O Hf Hf Hf O Hf O O O O O Hf O O Hf Hf O Hf O O O O Hf Hf O O Hf Hf O O O O Sn Sn Zr O Zr O O O O O Zr Sn O O O O O Zr O Sn", "tags": "000100110111100000111011001101010000010101100100101111111100111110000000112212212121222121111221222222112111122221221122112121122211211112121112111111111111111111111111", "positions_angstrom": [[3.497, 2.172, 6.122], [4.709, 10.22, 8.449], [0.591, 2.062, 8.484], [7.475, 2.571, 9.271], [2.102, 1.363, 6.133], [1.678, 7.81, 5.025], [0.798, 2.192, 10.067], [2.99, 3.437, 11.092], [9.574, 1.588, 8.141], [8.657, 0.407, 10.315], [6.943, 4.054, 9.639], [9.344, 5.513, 11.322], [5.585, 3.906, 10.512], [1.025, 2.388, 5.467], [9.637, 4.157, 6.216], [4.038, 8.484, 5.677], [7.383, 0.137, 8.092], [5.687, 0.768, 6.282], [5.209, 8.069, 10.242], [5.505, 6.158, 13.023], [10.166, 6.178, 10.098], [10.448, 8.305, 8.758], [4.526, 1.012, 9.436], [8.093, 4.747, 10.572], [1.365, 6.654, 7.405], [8.922, 6.267, 7.836], [7.899, 7.62, 9.704], [2.416, 7.927, 9.67], [2.509, 8.99, 5.783], [6.476, 6.475, 11.754], [2.26, 10.498, 5.257], [3.071, 1.04, 10.111], [4.19, 7.248, 8.053], [8.236, 1.189, 8.96], [9.948, 6.637, 5.49], [6.011, 10.142, 7.424], [7.526, 5.428, 5.796], [3.919, 7.284, 9.617], [5.747, 3.474, 6.197], [1.638, 1.481, 12.387], [4.978, 2.168, 6.737], [9.011, 6.823, 12.276], [10.234, 4.53, 12.222], [4.911, 2.234, 8.38], [9.001, 5.64, 6.344], [7.194, 9.042, 11.678], [5.216, 6.1, 6.157], [1.629, 1.094, 7.681], [4.883, 8.892, 14.096], [0.963, 3.523, 7.844], [5.722, 0.917, 12.358], [9.344, 7.146, 9.091], [4.195, 4.509, 11.086], [2.138, 2.062, 10.972], [6.712, 7.767, 10.81], [3.79, 5.794, 10.198], [6.305, 5.678, 14.302], [1.086, 4.952, 20.125], [6.573, 4.87, 8.25], [2.074, 9.091, 7.335], [5.169, 2.213, 13.168], [5.499, 0.938, 10.751], [7.344, 0.878, 12.555], [4.43, 5.027, 12.601], [8.22, 10.291, 11.726], [6.244, 4.941, 6.643], [4.938, 7.596, 6.685], [1.471, 7.997, 8.331], [6.199, 8.6, 6.957], [1.042, 6.544, 5.806], [1.518, 5.007, 5.522], [0.704, 3.779, 6.242], [1.823, 9.5, 16.135], [7.852, 6.418, 17.473], [6.129, 6.474, 22.0], [9.629, 3.951, 21.81], [6.317, 6.352, 18.919], [7.879, 5.358, 22.292], [7.875, 9.237, 23.746], [5.042, 7.892, 18.991], [6.129, 3.949, 21.808], [7.691, 5.161, 20.157], [2.629, 6.473, 22.001], [4.694, 7.548, 13.253], [4.378, 5.359, 22.292], [0.877, 0.111, 22.278], [7.882, 6.798, 23.812], [4.339, 10.333, 20.142], [9.628, 1.23, 21.992], [3.354, 9.544, 17.562], [7.491, 7.85, 19.781], [0.615, -0.051, 20.141], [6.992, 3.303, 15.612], [4.376, 9.238, 23.75], [4.379, 6.798, 23.815], [1.724, 2.252, 18.704], [6.126, 9.202, 21.796], [4.377, 3.984, 23.761], [9.629, 6.476, 21.99], [4.376, 1.543, 23.806], [9.629, 9.204, 21.794], [6.129, 7.948, 23.382], [2.468, 9.738, 19.417], [6.341, 9.64, 17.643], [2.629, 9.199, 21.796], [10.274, 1.33, 18.534], [9.603, 4.752, 19.51], [-0.099, 5.236, 17.7], [-0.037, 2.458, 16.813], [0.878, 5.359, 22.291], [9.629, 7.946, 23.377], [0.879, 3.985, 23.763], [0.878, 1.542, 23.808], [8.542, 0.903, 17.503], [2.629, 7.948, 23.383], [2.628, 1.225, 21.99], [9.377, 0.207, 15.16], [4.911, 8.434, 16.918], [9.629, 2.692, 23.39], [6.128, 2.691, 23.388], [3.656, 8.936, 15.185], [1.997, 2.857, 16.521], [7.877, 3.984, 23.764], [0.983, 10.257, 17.77], [2.627, 3.949, 21.807], [9.126, 8.72, 17.586], [10.213, 7.006, 19.418], [4.377, 0.109, 22.276], [0.874, 6.797, 23.812], [6.128, 1.226, 21.994], [6.042, 3.511, 19.771], [1.524, 6.35, 18.461], [7.878, 1.542, 23.81], [2.798, 3.616, 19.645], [6.097, 8.767, 15.197], [8.878, 5.072, 15.484], [2.304, 7.843, 19.436], [0.877, 9.237, 23.748], [10.383, 4.548, 14.189], [7.878, 0.112, 22.277], [7.92, 10.41, 20.125], [4.44, 2.494, 19.625], [6.143, 9.486, 19.681], [2.628, 2.691, 23.386], [6.866, 0.836, 15.39], [0.252, 6.525, 14.545], [5.378, 6.462, 16.936], [1.742, 0.966, 15.39], [5.443, 2.137, 15.109], [8.668, 2.04, 15.806], [9.681, 6.842, 16.493], [4.973, 10.168, 13.122], [0.432, 0.788, 13.83], [4.754, 5.096, 20.032], [8.697, 8.087, 15.077], [2.636, 4.643, 17.941], [6.41, 4.31, 18.036], [9.714, 2.543, 14.151], [9.312, 8.718, 19.632], [6.888, 5.243, 16.117], [3.958, 2.472, 16.247], [0.914, 9.252, 14.238], [1.56, 3.989, 15.038], [1.154, 7.566, 16.852], [9.274, 2.877, 19.321], [7.921, 9.674, 16.186], [9.582, 9.858, 12.525], [9.941, 8.047, 13.513]]}, "run_times": ["melt and quench of 2 cells with the learned potential PET-MAD, 64 runs (168 atoms): 2,034 to 7,077 s each on 4 vCPUs (AMD EPYC, Intel Xeon).", "r²SCAN relaxation, 127 runs (168 atoms): 129 to 1,223 s each on 16 vCPUs (AMD EPYC, Intel Xeon).", "HSE06 single point, 4 runs (168 atoms): 592 to 696 s each on 16 vCPUs (AMD EPYC, Intel Xeon)."]}